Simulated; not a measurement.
{"formula": "Rb2PdF6", "space_group": "Fm-3m", "property": "electronic permittivity and Born charges", "method": {"name": "HSE06 perturbation theory, with the ions held, on the structure from r²SCAN", "program": "dft", "known_error": "In our tests of HSE06 on 19 crystals without moments, the electronic permittivity was typically 2% from the measured one, and at worst 35% too low."}, "notes": ["The indices and the reflectance, at normal incidence, hold well below the gap and above the vibrations, and the polarisability is by Clausius and Mossotti's relation.", "Tensors have x along a and y in the plane of a and b, and a Born tensor is that of the atom at its site's listed position, with a row for each direction of the field.", "The structure's stability wasn't tested in HSE06.", "The remaining notes are on the crystal's structure and ground state.", "In our tests on compounds of Rh, Ir, Pd, Pt or Au with oxygen or a halogen, the gap in r²SCAN was typically 30 to 50% narrower than HSE06's, which may itself be too wide."], "structure": {"cell": {"a": 8.538}, "sites": [["Rb", "8c", 0.25, 0.25, 0.25], ["Pd", "4a", 0, 0, 0], ["F", "24e", 0.2246, 0, 0]], "relaxed_in": "r²SCAN", "starting_structure": "a calculated one from the Materials Project"}, "values": {"electronic_permittivity": 2.22, "refractive_index": 1.49, "principal_refractive_indices": [1.491, 1.491, 1.491], "birefringence": 0.0, "reflectance_below_the_gap": 0.039, "electronic_polarisability_Å3_per_formula_unit": 10.8, "electronic_permittivity_tensor": [[2.22, 0, 0], [0, 2.22, 0], [0, 0, 2.22]], "born_charges_e": [{"site": "Rb", "mean": 1.22}, {"site": "Pd", "mean": 2.63}, {"site": "F", "mean": -0.85, "tensor": [[-1.39, 0, 0], [0, -0.57, 0], [0, 0, -0.57]]}]}, "ground_state": {"method": "r²SCAN", "program": "dft", "energy_above_hull_meV_per_atom": 0, "magnetic_order": "none"}, "run_times": {"this_property": ["HSE06 single point (9 atoms, 3×3×3 k-mesh): 7 s on 16 vCPUs (AMD EPYC).", "HSE06 DFPT permittivity and Born charges with their ground state (9 atoms, 3×3×3 k-mesh, 4×4×4 k-mesh for the field's response in a reduced basis, 8×8×8 k-mesh for the sum of the electric susceptibility, 2×2×2 k-mesh for the exact exchange in that response): 2.6 min on 16 vCPUs (AMD EPYC).", "Together these used 43 vCPU-minutes."]}}